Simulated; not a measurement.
{"formula": "La6Mg5In", "space_group": "Cmmm", "property": "plasma frequency and Fermi velocity", "method": {"name": "r²SCAN", "program": "The DFT code and BoltzTraP2 26.3.1", "known_error": "In our tests on 28 metals, its plasma frequencies missed the measured ones by 13% in the median and were mostly too high, most of all in the magnets Fe and FeSn, at 1.7 and 2.6 times the measured."}, "notes": ["BoltzTraP2 interpolated the bands from 1734 irreducible k-points. The sums over the Fermi surface are at 300 K, without spin–orbit coupling. The plasma frequency is Drude's, unscreened. All electrons are taken to have one mean free path λ, which isn't calculated. Correlations that make electrons heavier are left out."], "values": {"plasma_frequency_eV": 2.53, "rms_fermi_velocity_1e5_m_per_s": 2.53, "resistivity_times_mean_free_path_1e-16_ohm_m2": 21.4, "lowest_plasma_frequency_eV": 2.23, "highest_plasma_frequency_eV": 2.74, "resistivity_times_mean_free_path_along_best_axis_1e-16_ohm_m2": 19.9, "resistivity_times_mean_free_path_along_worst_axis_1e-16_ohm_m2": 24.5}, "structure": {"cell": {"a": 5.618, "b": 16.865, "c": 7.943}, "sites": [["La", "4k", 0, 0, 0.2535], ["La", "8n", 0, 0.3344, 0.2505], ["Mg", "2b", 0.5, 0, 0], ["Mg", "4i", 0, 0.1668, 0], ["Mg", "4j", 0, 0.1705, 0.5], ["In", "2c", 0.5, 0, 0.5]], "relaxed_in": "r²SCAN", "starting_structure": "a calculated one from the Alexandria database"}, "ground_state": {"method": "r²SCAN", "program": "dft", "energy_above_hull_meV_per_atom": 10, "magnetic_order": "none"}, "notes_on_the_results": {"notes": ["The plasma frequency is 2.74 eV along c, 2.61 along a and 2.23 along b, with a root mean square of 2.53. On their own k-mesh, these sums have 1.20 states per eV and atom at the Fermi level.", "The resistivity times λ is 19.9 × 10⁻¹⁶ Ω m² along a, 20.3 along c and 24.5 along b, with a harmonic mean of 21.4."]}, "run_times": {"this_property": ["r²SCAN single point with band energies, 9 runs (12 atoms, 144 k-points): from 17 s (bands at 45 k-points) to 1.9 min (bands at 1,734 k-points) on 16 vCPUs (AMD EPYC), summing to 6.1 min.", "BoltzTraP2, band interpolation and Boltzmann transport, 5 runs (12 atoms, 10 bands): from 2 s (45 irreducible k-points) to 22 s (1,734 irreducible k-points) on 4 vCPUs (AMD EPYC), summing to 35 s.", "Together these used 99 vCPU-minutes."]}}